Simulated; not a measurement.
{"formula": "Li2AgHgF8", "space_group": "P-1", "property": "effective masses", "method": {"name": "r²SCAN without spin–orbit coupling or phonons, as the bare bands' conductivity masses, averaged over each edge's carriers at 300 K", "program": "The DFT code and BoltzTraP2 26.3.1"}, "notes": ["A carrier's mass is the harmonic mean over directions.", "The distance to the next band is the least at one k-point, among the states within 0.1 eV of the edge.", "Spin–orbit coupling on its heavy atoms can change the masses markedly.", "The moments are held in their order, which a real crystal may have lost at 300 K. Another order, even of nearly the same energy, can halve or double a heavy mass.", "Values are capped at 50 mₑ. A heavier mass is only rough, and the interpolation's noise can make it far too light.", "The remaining notes are on the crystal's structure and ground state.", "The crystal's structure is within 0.1 Å of space group C2/m.", "r²SCAN can choose the wrong magnetic order, or give one to a crystal that really has none."], "caution": "Some of these results are doubtful; see the notes after them.", "structure": {"cell": {"a": 4.64, "b": 4.649, "c": 7.078, "alpha": 84.74, "beta": 85.05, "gamma": 88.45}, "sites": [["Li", "2i", 0.5003, 0.505, 0.253], ["Ag", "1a", 0, 0, 0], ["Hg", "1b", 0, 0, 0.5], ["F", "2i", 0.2037, 0.2049, 0.779], ["F", "2i", 0.2166, 0.2167, 0.2672], ["F", "2i", 0.2988, 0.7028, 0.0011], ["F", "2i", 0.3165, 0.6831, 0.4994]], "relaxed_in": "r²SCAN", "starting_structure": "a calculated one from the Alexandria database"}, "values": {"electron_mass_mₑ": 13, "electron_masses_by_direction_mₑ": {"at 2° from [1−10]": 5.4, "at 13° from the normal to the ab plane": 27, "at 13° from [110]": "over 50"}, "electron_density_of_states_mass_mₑ": 15, "effective_density_of_conduction_states_at_300_K_per_cm3": 1.5e+21, "distance_to_the_next_conduction_band_of_its_spin_eV": 0.18, "hole_mass_mₑ": 2.5, "hole_masses_by_direction_mₑ": {"along [1−10]": 0.93, "at 3° from c": 9.9, "at 10° from [110]": "over 50"}, "hole_density_of_states_mass_mₑ": 7.5, "effective_density_of_valence_states_at_300_K_per_cm3": 5.1e+20, "distance_to_the_next_valence_band_of_its_spin_eV": 0.41}, "ground_state": {"method": "r²SCAN", "program": "dft", "energy_above_hull_meV_per_atom": 16, "magnetic_order": "antiferromagnetic"}, "notes_on_the_results": {"notes": ["Electrons: 5.44 mₑ at 2° from [1−10], 27.4 at 13° from the normal to the ab plane and 94 at 13° from [110], with a harmonic mean of 13.0. Their density-of-states mass, with all bands and valleys, is 15.1 mₑ. At the edge's own wavevector, the next band of its spin lies 0.46 eV higher. Among the states within 0.1 eV of the edge, that vertical distance falls to about 0.18 eV.", "Holes: 0.93 mₑ along [1−10], 9.94 at 3° from c and 73 at 10° from [110], with a harmonic mean of 2.52. Their density-of-states mass, with all bands and valleys, is 7.49 mₑ. At the edge's own wavevector, the next band of its spin lies 0.57 eV lower. Among the states within 0.1 eV of the edge, that vertical distance falls to about 0.41 eV.", "The gap of these bands, 0.87 eV, is well under HSE06's, 2.19, so their edges may be other states than the real ones, or have other shapes.", "The magnetic cell is twice as large as the crystal's primitive cell. That folds the bands, so the next band can be the same one, brought from another wavevector.", "The remaining notes are on the crystal's structure and ground state.", "At its size, the gap in r²SCAN is typically 20 to 40% too narrow, by our tests, and can be under half the real one."], "on_the_method": {"known_error": "We have no test on magnets or on bands as narrow as its electrons', whose masses depend strongly on the functional, and whose real carriers often hop as small polarons."}}, "run_times": {"this_property": ["r²SCAN single point with band energies, 5 runs (24 atoms, 128 k-points, spin-polarised): from 32 s (bands at 265 k-points) to 1.9 min (bands at 320 k-points) on 16 vCPUs, summing to 5.5 min.", "BoltzTraP2, band interpolation and Boltzmann transport (24 atoms, 10 bands, 626 irreducible k-points): 12 s on 4 vCPUs (AMD EPYC).", "Together these used 88 vCPU-minutes."]}}